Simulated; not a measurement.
{"formula": "Cu3Sn", "space_group": "Pmmn", "property": "dilute substitutional solute", "of": {"solute": "Al"}, "method": {"name": "r²SCAN supercell, relaxed in a fixed cell and corrected for its strain", "program": "dft", "known_error": "In pure non-magnetic metals, plain r²SCAN missed 22 measured heats of solution by 0.13 eV on average and up to 0.5, 32 changes of volume by 0.6 Å³ and up to 3.8, with transition metals' the worst, and 18 bindings with a vacancy by 0.07 eV and up to 0.2, and all three heats at saturation were 0.3 to 0.7 eV too high; no compound was checked."}, "notes": ["One atom of Al took the place of one of Sn or Cu in a supercell of 64 atoms that repeats every 10.2 Å, and the atoms were relaxed in the fixed cell. Each of three unlike sites was calculated.", "An element's sites are numbered in the order in which the structure lists them.", "The values leave out spin–orbit coupling.", "The remaining notes are on the crystal's structure and ground state.", "r²SCAN puts grey tin, the reference for Sn, about 0.1 eV per atom too far below white tin, the metal (against the real difference in Mehl et al., arXiv:2010.07168). So a metal's formation energy can be about 0.1 eV too high for each Sn atom, as our fit to measured intermetallics also finds, with a wide scatter. That changes its energy above the hull only where elemental Sn is a competing phase."], "caution": "The crystal's structure or ground state is in some doubt; see the notes after the results.", "values": {"replaces": "Sn", "heat_of_solution_from_its_element_eV": -0.72, "chemical_potential_of_the_replaced_atom_for_that_heat_from_its_element_eV": 0.0, "heat_of_solution_at_saturation_eV": 0.1, "change_of_volume_Å3_per_solute_atom": -7.3}, "structure": {"origin_choice": 2, "cell": {"a": 4.288, "b": 5.46, "c": 4.792}, "sites": [["Cu", "2a", 0.25, 0.25, 0.201], ["Cu", "4e", 0.25, 0.503, 0.6553], ["Sn", "2b", 0.25, 0.75, 0.1578]], "relaxed_in": "r²SCAN", "starting_structure": "a calculated one from the Materials Project"}, "ground_state": {"method": "r²SCAN", "program": "dft", "energy_above_hull_meV_per_atom": 32, "magnetic_order": "none"}, "notes_on_the_results": {"notes": ["Its heat of solution on Sn is −0.72 eV, counted from fcc Al (space group Fm-3m), so dissolving it gives off heat. By these energies the host lies above a mixture of other phases, and so can't grow in equilibrium. The conditions that those would set stand in for its growth, with a chemical potential, counted from the element at 0 K, of 0.00 eV for Sn. The heat would be 0.10 eV on Cu2 and 0.13 eV on Cu1. At saturation the heat on Sn is 0.10 eV, with chemical potentials, counted from the elements at 0 K, of −0.82 eV for Al and 0.00 eV for Sn, in equilibrium with elemental Cu, elemental Sn and solid Cu₅Al from Alexandria. That heat depends on how stable solid Cu₅Al really is, for which only a predicted structure was used. The higher the heat at saturation, the less dissolves. The host lies 32 meV per atom above its competing phases of other formulas, and is taken as level with them for the chemical potentials, which is a convention: setting them by the host and some of those phases could move a heat by many times that much.", "With the Al on Sn, relaxing moves the nearest atoms: 12 Cu by 0.09 Å inwards on average. The Al stays on the site, and as nearest neighbours has 12 Cu at 2.61 to 2.66 Å. By the cell's stress and the host's bulk modulus, each atom of Al would shrink the crystal by 7.3 Å³, or 52% of a mean atom's volume. For the fixed cell's strain, 0.02 eV has been taken off its energy there. This state has no moments, and no run started with one on the solute.", "On Cu2 the Al would change the volume by +4.8 Å³, and has 8 Cu at 2.56 to 2.92 Å and 4 Sn at 2.82 to 2.91 Å. On Cu1 it would change the volume by +4.8 Å³, and has 8 Cu at 2.53 to 3.00 Å and 4 Sn at 2.84 to 2.88 Å.", "No site between the atoms was calculated. Each cell was relaxed again after the Al had been pushed 0.3 Å off its place, so that no symmetry could hold it. That gained no more than 0.02 eV. A lower form may still have been missed. Zero-point motion and the entropy of vibrations are left out.", "The remaining notes are on the crystal's structure and ground state.", "Another structure of this formula, one from the Materials Project in space group P6_3/mmc, lies 5 meV per atom below the crystal."]}, "run_times": {"this_property": ["Choice of a supercell: 2 s on 16 vCPUs (Intel Xeon).", "r²SCAN single point (8 atoms, 1,512 k-points): 27 s on 4 vCPUs (Intel Xeon 6975P-C).", "r²SCAN single point, 8 runs: from 12 s (8 atoms, 1,512 k-points) to 4.8 min (64 atoms, 189 k-points) on 16 vCPUs (AMD EPYC), summing to 18 min.", "r²SCAN relaxation in a fixed cell, 9 runs (64 atoms, 3×3×3 k-mesh): from 51 s (4 steps) to 2.8 min (5 steps) on 16 vCPUs (AMD EPYC), summing to 14 min.", "Together these used 8.6 vCPU-hours.", "Its runs, timed or not, include those on the perfect crystal, but not any shared ones behind its elements' energies and its competing phases."]}}